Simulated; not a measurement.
{"formula": "ZnSnP2", "space_group": "I-42d", "property": "the optical frequencies, with the atoms that move in each", "method": {"name": "lattice dynamics at Γ, starting from the crystal as relaxed in B3LYP", "program": "our DFT code", "run_in": "B3LYP", "as_run": ["Our DFT code calculated the vibrations at Γ by perturbation theory in B3LYP, for the relaxed crystal. The force constants come from a coarser k-mesh than usual, and are corrected by the change that r²SCAN shows between the two."], "in_general": "The harmonic frequencies at the zone centre of the primitive cell are calculated in the ground state's own method and magnetic order, for a metal or an insulator. They leave out the longitudinal shift, anharmonicity and the rest of the zone, so they can't show that a crystal is stable. Against 15 or more crystals' measurements, r²SCAN's and HSE06's highest frequency was typically 2 or 3% off, more if soft. Our DFT code gives the force constants, or VASP the forces on displaced atoms, from which our own scripts take them. The scripts impose the crystal's symmetry and the acoustic sum rule, and find the modes."}, "notes": ["Our DFT code calculated the vibrations at Γ by perturbation theory in B3LYP, for the relaxed crystal. The force constants come from a coarser k-mesh than usual, and are corrected by the change that r²SCAN shows between the two."], "values": {"lowest_optical_vibration_at_Γ_in_cm⁻¹": 90, "highest_vibration_at_Γ_without_the_longitudinal_shift_in_cm⁻¹": 345}, "structure": {"cell": {"a": 5.752, "c": 11.5}, "sites": [["Zn", "4a", 0, 0, 0], ["Sn", "4b", 0, 0, 0.5], ["P", "8d", 0.2329, 0.25, 0.125]], "relaxed_in": "B3LYP", "starting_structure": "a calculated one from the Materials Project"}, "notes_on_the_results": {"notes": ["Optical vibrations at Γ in cm⁻¹, each with the element that has the largest share of its kinetic energy: 90 (×2, 44% Sn), 101 (54% Zn), 104 (47% Zn), 118 (×2, 46% Zn), 166 (×2, 65% Zn), 196 (51% Sn), 289 (100% P), 291 (×2, 82% P), 294 (100% P), 300 (75% P), 311 (×2, 80% P), 326 (×2, 86% P), 326 (100% P), 340 (91% P), 345 (90% P). In a polar crystal these are the transverse frequencies.", "Each element's frequency in cm⁻¹, if one of its atoms moved in every primitive cell, all in step, with the other atoms held, as a root mean square over sites and directions: Zn 154, Sn 159 and P 294. The root mean square of all the frequencies at Γ, with the three acoustic ones as zero, is 236 cm⁻¹."]}, "run_times": {"this_calculation": ["Our DFT code, B3LYP DFPT Γ-point phonons with their ground state (8 atoms, 32 k-points): 6.4 min on 16 vCPUs (Intel Xeon).", "Our DFT code, r²SCAN DFPT Γ-point phonons with their ground state (8 atoms, 32 k-points): 3.3 min on 4 vCPUs (Intel Xeon).", "Our DFT code, r²SCAN DFPT Γ-point phonons with their ground state (8 atoms, 147 k-points): 86 s on 16 vCPUs (AMD EPYC).", "Together these used 2.3 vCPU-hours."]}}